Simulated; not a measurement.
{"formula": "Ca3Hf2ZrN6", "space_group": "C2/m", "property": "quasiparticle band gap", "method": {"name": "G₀W₀ from r²SCAN, without phonons or spin–orbit coupling, but for the values that name the coupling", "program": "dft", "known_error": "In our tests on nine chalcogenides, nitrides and silicides of early transition metals, G₀W₀ from r²SCAN missed the measured gap by 0.15 eV on average, and was usually too wide."}, "notes": ["For the gap with spin–orbit coupling, each band edge is moved as the coupling moves it in r²SCAN.", "The DFT code gives the quasiparticle levels, and our own scripts extrapolate them in plane waves and k-points and interpolate them onto a denser mesh of k-points.", "Coordinates of k are in the reciprocal axes of the conventional cell."], "values": {"band_gap_eV": 1.57, "gap_type": "indirect", "valence_top_at": "Γ", "conduction_bottom_at": "zone-boundary point k = (0.5, 0.5, −0.5)", "least_direct_gap_eV": 2.37, "least_direct_gap_at": "zone-boundary point k = (0.5, 0.5, −0.5)", "numerical_error_eV": 0.08, "quasiparticle_weight_at_valence_top": 0.76, "quasiparticle_weight_at_conduction_bottom": 0.8, "gap_between_the_same_states_in_r²SCAN_eV": 0.85, "gap_between_the_same_states_with_bare_exchange_eV": 7.9, "band_gap_with_spin_orbit_eV": 1.54, "least_direct_gap_with_spin_orbit_eV": 2.3}, "structure": {"cell": {"a": 5.697, "b": 9.867, "c": 5.901, "beta": 108.77}, "sites": [["Ca", "2a", 0, 0, 0], ["Ca", "4g", 0, 0.3333, 0], ["Hf", "4h", 0, 0.1667, 0.5], ["Zr", "2d", 0, 0.5, 0.5], ["N", "4i", 0.2357, 0, 0.7136], ["N", "8j", 0.2389, 0.3322, 0.7136]], "relaxed_in": "r²SCAN", "starting_structure": "a calculated one from the Alexandria database"}, "ground_state": {"method": "r²SCAN", "program": "dft", "energy_above_hull_meV_per_atom": 1, "band_gap_eV": 0.85, "band_gap_with_spin_orbit_eV": 0.82, "magnetic_order": "none"}, "notes_on_the_results": {"notes": ["On 96 k-points, with the screening and the empty bands cut off at 100 eV, G₀W₀'s gap is an unconverged 1.19 eV. Extrapolating the mesh, from 48 and 96 points, changes that by +0.01 eV. Extrapolating the basis, by runs with harder PAW files and cutoffs of up to 260 eV on a coarser mesh, and by a remainder that is fitted to higher cutoffs in small cells, changes it by +0.38 eV. The numerical error is about ±0.08 eV, mostly from the basis."]}, "run_times": {"this_property": ["G₀W₀@r²SCAN quasiparticle energies with their ground state, 2 runs (12 atoms, 419 bands, 100 eV screening cutoff): 13 s (48 k-points) and 27 s (96 k-points) on 16 vCPUs (AMD EPYC).", "G₀W₀@r²SCAN quasiparticle energies with their ground state, 4 runs (12 atoms, 3 k-points): from 10 s (419 bands, 100 eV screening cutoff) to 47 s (1,557 bands, 260 eV screening cutoff) on 4 vCPUs (Intel Xeon), summing to 95 s.", "r²SCAN single point with band energies (12 atoms, 160 k-points, bands at 41 k-points): 32 s on 4 vCPUs (Intel Xeon).", "r²SCAN+SOC single point with band energies (12 atoms, 100 k-points, with a search for the band edges over many further k-points): 15 s on 16 vCPUs (AMD EPYC).", "Together these used 23 vCPU-minutes."]}}